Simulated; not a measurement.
{"formula": "C13H12N4O", "space_group": "P2_1", "property": "relaxed structure and formation energy", "method": {"name": "r²SCAN+rVV10", "program": "dft", "known_error": "On molecular and organic crystals with hydrogen in our tests, none with a Hubbard U, it put 14 formation energies 0.1 eV per atom below their measured enthalpies, and made volumes 5% too small, on average. Its competing phases and elements may have used any of our builds. Put on one zero, their energies agreed within 0.13 meV per atom in nine of ten, but about one magnetic run in fifty ended in another state."}, "notes": ["The hull is built from a list of measured and predicted phases of these elements, in the same method. Most of those were relaxed by a learned potential and then loosely by DFT, which in a few left the potential's cell as it was.", "The formation energy leaves out zero-point energy, which matters with so much hydrogen.", "The cohesive energy is relative to free atoms, and not to free molecules.", "An organic compound can lie far above the hull and still keep, since its bonds change only over high barriers.", "The groups are judged by their atoms' distances, and leave out bonds to metals.", "A label such as C1 counts that element's sites, in the structure's order.", "The formation energy is relative to graphite, H₂ molecules, O₂ molecules and N₂ molecules.", "Our list of phases has no other structure of this formula, so none was compared.", "In a crystal of molecules, the gap in r²SCAN+rVV10 was typically 35 to 45% narrower than by G₀W₀ in our tests."], "caution": "Some of these results are doubtful; see the notes after them.", "values": {"formation_energy_eV_per_atom": -0.039, "energy_above_hull_meV_per_atom": 241, "cohesive_energy_eV_per_atom": 5.05, "band_gap_eV": 3.73, "gap_is_direct": false, "least_direct_gap_eV": 3.79, "density_g_per_cm3": 1.43, "volume_Å3_per_atom": 9.27, "magnetic_order": "none", "covalent_groups_of_non_metals_per_formula_unit": {"C13H12N4O": 1}, "dimensions_of_bonding": 0, "is_polar": true, "nearest_neighbours_Å": {"C–H": 1.08, "C–N": 1.29, "C–O": 1.36, "C–C": 1.39}, "neighbours": {"C1": "2 H at 1.09 Å (109° apart), 1 N at 1.46 Å and 1 C at 1.51 Å (N–C–C 112°)", "C2": "1 H at 1.09 Å, 1 N at 1.29 Å and 1 O at 1.36 Å (N–C–O 113°)", "C3, C5, C9, C11 and C12": "1 H at 1.08 to 1.09 Å and 2 C at 1.39 Å (C–C–C 120°)", "C4": "3 C (2 at 1.39 and 1 at 1.51 Å)", "C6": "3 H (2 at 1.09 and 1 at 1.10 Å) and 1 C at 1.48 Å", "C7": "1 N at 1.30 Å, 1 O at 1.36 Å and 1 C at 1.43 Å", "C8 and C13": "1 N at 1.37 to 1.38 Å and 2 C at 1.39 to 1.48 Å", "C10": "1 H at 1.08 Å and 2 N at 1.31 and 1.36 Å (N–C–N 112°)", "H1, H2, H3, H4, H5, H6, H7, H8, H9, H10, H11 and H12": "1 C at 1.08 to 1.10 Å", "O": "2 C at 1.36 Å (103° apart)", "N1 and N3": "1 C at 1.29 to 1.30 Å and 1 N at 1.39 Å (C–N–N 106 to 107°)", "N2": "3 C (1 at 1.36, 1 at 1.37 and 1 at 1.46 Å)", "N4": "2 C at 1.31 and 1.38 Å (105° apart)"}, "lowest_mixture_of_other_formulas": [{"formula": "C", "share_of_atoms": 0.417}, {"formula": "NH3", "space_group": "P2_13", "share_of_atoms": 0.4, "formation_energy_eV_per_atom": -0.365, "structure_is_from": "the Materials Project"}, {"formula": "NH4CH2O2N", "space_group": "Ibam", "share_of_atoms": 0.183, "formation_energy_eV_per_atom": -0.731, "structure_is_from": "the Materials Project"}], "energy_above_that_mixture_meV_per_atom": 241}, "structure": {"cell": {"a": 4.239, "b": 8.199, "c": 16.031, "beta": 93.09}, "sites": [["C", "2a", 0.0553, 0, 0.2548], ["C", "2a", 0.0107, 0.4218, 0.0619], ["C", "2a", 0.0474, 0.5121, 0.5916], ["C", "2a", 0.1009, 0.5738, 0.6719], ["C", "2a", 0.1887, 0.584, 0.5244], ["C", "2a", 0.1794, 0.1553, 0.7106], ["C", "2a", 0.3281, 0.5785, 0.1304], ["C", "2a", 0.2785, 0.2534, 0.785], ["C", "2a", 0.2992, 0.7081, 0.6848], ["C", "2a", 0.3076, 0.4621, 0.8724], ["C", "2a", 0.3888, 0.7169, 0.5376], ["C", "2a", 0.4434, 0.7787, 0.618], ["C", "2a", 0.5127, 0.7226, 0.1473], ["H", "2a", -0.0764, 0.1612, 0.6979], ["H", "2a", 0.1496, 0.0957, 0.216], ["H", "2a", 0.1113, 0.9097, 0.4191], ["H", "2a", 0.1402, 0.5356, 0.4621], ["H", "2a", 0.151, 0.8848, 0.9895], ["H", "2a", 0.2482, 0.9193, 0.2758], ["H", "2a", 0.2442, 0.0285, 0.7211], ["H", "2a", 0.2553, 0.5813, 0.8967], ["H", "2a", 0.2906, 0.1983, 0.6545], ["H", "2a", 0.3416, 0.758, 0.7471], ["H", "2a", 0.398, 0.381, 0.3706], ["H", "2a", 0.5065, 0.7715, 0.4861], ["O", "2a", 0.15, 0.5702, 0.0573], ["N", "2a", 0.0921, 0.3456, 0.13], ["N", "2a", 0.1666, 0.4072, 0.7994], ["N", "2a", 0.2999, 0.4479, 0.1756], ["N", "2a", 0.4975, 0.8538, 0.0935]], "relaxed_in": "r²SCAN+rVV10", "before_relaxation": {"source": "a measured one from the Crystallography Open Database", "space_group": "P2_1", "cell": {"a": 4.588, "b": 8.125, "c": 16.124, "beta": 93.07}, "sites": [["C", "2a", 0.0042, 0, 0.2526], ["C", "2a", 0.0073, 0.43, 0.0625], ["C", "2a", 0.0507, 0.5125, 0.593], ["C", "2a", 0.1298, 0.5686, 0.6715], ["C", "2a", 0.1742, 0.5807, 0.5241], ["C", "2a", 0.2285, 0.1509, 0.715], ["C", "2a", 0.3144, 0.5815, 0.128], ["C", "2a", 0.3167, 0.2543, 0.7881], ["C", "2a", 0.3343, 0.6934, 0.6802], ["C", "2a", 0.3387, 0.4654, 0.873], ["C", "2a", 0.3794, 0.7041, 0.5352], ["C", "2a", 0.4576, 0.759, 0.6133], ["C", "2a", 0.4903, 0.7271, 0.1454], ["H", "2a", 0.0199, 0.1528, 0.7063], ["H", "2a", 0.0841, 0.0897, 0.2213], ["H", "2a", 0.0861, 0.9285, 0.414], ["H", "2a", 0.119, 0.5437, 0.471], ["H", "2a", 0.1279, 0.8905, 0.9777], ["H", "2a", 0.1638, 0.9273, 0.2699], ["H", "2a", 0.2925, 0.0397, 0.7248], ["H", "2a", 0.3008, 0.5683, 0.8952], ["H", "2a", 0.3162, 0.1932, 0.6667], ["H", "2a", 0.3879, 0.733, 0.7329], ["H", "2a", 0.4037, 0.342, 0.3794], ["H", "2a", 0.4645, 0.7498, 0.4894], ["O", "2a", 0.1356, 0.5801, 0.0583], ["N", "2a", 0.089, 0.3499, 0.1261], ["N", "2a", 0.2076, 0.4085, 0.8015], ["N", "2a", 0.2945, 0.4505, 0.1706], ["N", "2a", 0.4771, 0.8614, 0.0925]]}}, "measured": ["Measured at 295 K: a = 4.588 Å, b = 8.125 Å, c = 16.124 Å and β = 93.07° (Acta Crystallographica E, 2007; COD 2213804). The relaxed volume is 7.3% smaller. In the measured cell, the relaxed fractional coordinates put every atom but H within 0.24 Å of its measured place, and every H within 0.46 Å. A measured place of H is often rough, above all where it was found with X-rays, which hardly see H and put it too near the atom that it is bonded to. One C atom's nearest N in the measured crystal lies at 1.27 Å, and in the relaxed one those two lie 1.30 Å apart. Either the calculation or the measurement may be at fault, since published coordinates are often much less sure than the cell."], "notes_on_the_results": {"notes": ["DFT reaches this structure both by itself and after a learned potential has taken the relaxation's first steps. No distortion of lower symmetry was looked for, except any that an order of spins or orbitals brings, so the crystal may be unstable against one.", "Its volume ends 7% smaller and its cell's a ends 8% shorter than in the measured structure from which it began. The calculation leaves out thermal and zero-point expansion.", "The strongest bonds, judged by their lengths, form separate C₁₃H₁₂ON₄ groups, and the shortest contact between those is H–N at 2.18 Å. Between atoms other than H it is C–O at 3.20 Å.", "No moments survive from a start with parallel spins.", "The band gap is indirect, from a point near k = (0.5, 0.33, −0.5) to the zone-boundary point k = (0, 0, 0.5). The least direct gap lies at the zone-boundary point k = (0, 0, 0.5). Here k is in the reciprocal axes of the conventional cell."]}, "run_times": {"relaxation_and_ground_state": ["The learned potential PET-MAD, first guess at the structure, which DFT may not use (60 atoms): 34 s on 4 vCPUs (Intel Xeon).", "r²SCAN+rVV10 single point, 2 runs (60 atoms, 16 k-points, spin-polarised): 16 to 18 s each on 16 vCPUs (AMD EPYC).", "r²SCAN+rVV10 relaxation, 5 runs (60 atoms): from 11 s (16 k-points, 2 steps) to 45 s (16 k-points, 16 steps) on 16 vCPUs (AMD EPYC), summing to 2.2 min.", "r²SCAN+rVV10 single point with band energies, 3 runs (60 atoms, 16 k-points): from 13 s (bands at 9 k-points) to 31 s (bands at 53 k-points) on 16 vCPUs (AMD EPYC), summing to 61 s.", "Together these used 63 vCPU-minutes."]}}